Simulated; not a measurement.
{"formula": "CsTl2BS3", "space_group": "P2_1/m", "property": "Bader charges", "method": {"name": "r²SCAN+rVV10, with Bader's analysis of the density", "program": "our DFT code", "known_error": "In our tests on over 100 crystals, our DFT code's and VASP's mean charges of an element differed by 0.01 e in the median, and by about 0.3 e at most, in perchlorates, where our DFT code's match a calculation with all the electrons."}, "notes": ["A Bader charge is not an oxidation state: in a salt it's usually smaller, and in an alloy it also counts how the atoms share the space.", "Our own script averages the atoms' charges, and gives any maximum of the density on a bond between two like atoms of a non-metal or metalloid to those atoms.", "The values leave out spin–orbit coupling.", "The remaining notes are on the crystal's structure and ground state.", "The gap in r²SCAN+rVV10 is typically 20 to 30% too narrow, by our tests.", "With spin–orbit coupling a gap in r²SCAN+rVV10 is usually too narrow, so it needn't be nearer the real one than the gap without."], "values": {"mean_charges_e": {"Cs": 0.81, "Tl": 0.55, "B": 1.73, "S": -1.21}, "mean_basin_volumes_Å3": {"Cs": 34.8, "Tl": 31.3, "B": 4.2, "S": 30.3}}, "structure": {"cell": {"a": 5.681, "b": 9.745, "c": 6.987, "beta": 95.23}, "sites": [["Cs", "2e", 0.2017, 0.25, 0.0453], ["Tl", "4f", 0.2594, 0.5424, 0.6467], ["B", "2e", 0.5966, 0.25, 0.7141], ["S", "2e", 0.3359, 0.25, 0.5389], ["S", "4f", 0.2844, 0.5861, 0.2001]], "relaxed_in": "r²SCAN+rVV10", "starting_structure": "a calculated one, made by putting other elements into a structure from the Materials Project or the Crystallography Open Database and relaxing it with the learned potential PET-OMat"}, "ground_state": {"method": "r²SCAN+rVV10", "program": "our DFT code", "energy_above_hull_meV_per_atom": 0, "magnetic_order": "none"}, "run_times": {"this_property": ["Our DFT code, r²SCAN+rVV10 single point with Bader charges (14 atoms, 120 k-points): 13 s on 16 vCPUs (Intel Xeon)."]}}